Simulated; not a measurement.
{"formula": "TbCuS2", "space_group": "P2_1/c", "property": "large polarons", "method": {"name": "r²SCAN, by Fröhlich's model and Feynman's solution of it, from the band masses, the Born charges and the vibrations at Γ", "program": "our DFT code", "known_error": "In our tests on six simple semiconductors and halides, the electrons' coupling lay within 20% of the value that follows from measurements in five (listed by Devreese, arXiv:cond-mat/0004497) and was half of it in CuCl (whose measured phonon we took from memory), and holes, edges of d or f bands and compounds of Pb, Bi or Po weren't tested; none of those tests used our PAW files with 4f in the core."}, "notes": ["With 4f held in the core, the band edges are those of the other electrons, and the real crystal may have a 4f level between them.", "Masses are in electron masses, at the polar phonons' energy from each band edge, and α is the Fröhlich coupling. The model leaves out short-range forces, which can trap a carrier whatever its α.", "The remaining notes are on the crystal's structure and ground state.", "Tb is calculated as trivalent, with its 4f electrons held in the core, so their moment and levels are left out. Its PAW file is pslibrary's, regenerated with an added f projector that was set by agreement with VASP.", "r²SCAN puts Cu's and Ag's filled d levels too high, so such a compound's gap is typically 0.6 to 1.1 eV too narrow, and can close."], "caution": "Some of these results are doubtful; see the notes after them.", "values": {"electron_frohlich_coupling": 0.865, "electron_polaron_binding_meV": 28, "electron_polaron_mass_m_e": 0.49, "hole_frohlich_coupling": 1.05, "hole_polaron_binding_meV": 34, "hole_polaron_mass_m_e": 0.7, "mean_longitudinal_polar_phonon_meV": 32}, "structure": {"cell": {"a": 6.382, "b": 7.006, "c": 6.731, "beta": 97.46}, "sites": [["Tb", "4e", 0.1932, 0.0492, 0.3019], ["Cu", "4e", 0.4174, 0.6574, 0.4459], ["S", "4e", 0.0762, 0.7266, 0.4975], ["S", "4e", 0.4108, 0.115, 0.7198]], "relaxed_in": "r²SCAN", "starting_structure": "a measured one from the Crystallography Open Database"}, "ground_state": {"method": "r²SCAN", "program": "our DFT code", "energy_above_hull_meV_per_atom": 0, "magnetic_order_without_4f_moments": "none"}, "notes_on_the_results": {"notes": ["ε∞ is 8.51 and ε₀ is 18.0, and 1/ε∞ − 1/ε₀, as a mean over directions, is 0.0619. The longitudinal polar modes that screen most lie between 23 and 38 meV.", "Electrons, at Γ: the conductivity mass is 0.42, and α uses ⟨√m⟩² = 0.45. Summed over the polar modes, α is 0.86, and with a mean phonon of 32 meV the length √(ħ/2mω) is 16.4 Å. The polaron is bound by 27.6 meV, and its mass is 0.49. By direction and band, the masses run from about 0.31 to 1.0 or more, so one mass stands for them only roughly.", "Holes, at Γ: the conductivity mass is 0.53, and α uses ⟨√m⟩² = 0.68. Summed over the polar modes, α is 1.05, and with a mean phonon of 32 meV the length √(ħ/2mω) is 13.3 Å. The polaron is bound by 34.1 meV, and its mass is 0.70. With the band's anisotropy, the coupling is taken to add to the polaron's mass as α = 1.48 would in a round band. By direction and band, the masses run from about 0.21 to 1.7 or more, so one mass stands for them only roughly.", "With so narrow a calculated gap, ε∞ and a light band's mass can be far off, and the polarons' values with them.", "The remaining notes are on the crystal's structure and ground state.", "Learned potentials relaxed some other structures of this formula and put them higher, and DFT didn't calculate them, so one may still be lower."]}, "run_times": {"this_property": ["Our DFT code, r²SCAN DFPT Γ-point phonons, permittivity and Born charges with their ground state (16 atoms, 90 k-points, 384-point k-mesh for the field's response in a reduced basis): 18 min on 16 vCPUs (AMD EPYC).", "Our DFT code, r²SCAN single point with band energies (16 atoms, 36 k-points, bands at 105 k-points): 11 s on 16 vCPUs (AMD EPYC).", "Our DFT code, r²SCAN single point with band energies (16 atoms, 36 k-points, bands at 5 k-points): 11 s on 4 vCPUs (AMD EPYC).", "Together these used 4.8 vCPU-hours."]}}